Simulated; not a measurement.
{"material": "A free film of polar orthorhombic (Pca2₁) Hf0.5Zr0.5O2 with (111) faces, 3 layers of cations thick, at its crystal's own lattice, bare", "series": ["A free film of polar orthorhombic (Pca2₁) Hf0.5Zr0.5O2 with (111) faces, at its crystal's own lattice, bare. What changes is the thickness.", "A free film of a compound in the phase polar orthorhombic (Pca2₁) with (111) faces, 3 layers of cations thick, at its crystal's own lattice, bare. What changes is the compound.", "A free film of Hf0.5Zr0.5O2 with faces that come from the fluorite cube's {111}, 3 layers of cations thick, at its crystal's own lattice, bare. What changes is the phase and its face.", "A free film of polar orthorhombic (Pca2₁) Hf0.5Zr0.5O2 with (111) faces, 3 layers of cations thick, bare. What changes is the strain.", "A free film of polar orthorhombic (Pca2₁) Hf0.5Zr0.5O2 with (111) faces, 3 layers of cations thick, at its crystal's own lattice. What changes is what cancels the polarisation's bound charge.", "A free film of polar orthorhombic (Pca2₁) Hf0.5Zr0.5O2 with (111) faces, 3 layers of cations thick, at its crystal's own lattice, with both faces ended alike. What changes is the ending."], "method": "Plane-wave PAW DFT in VASP 6.6.1, with static nuclei and a 600 eV cutoff, on a neutral periodic film of Zr6Hf6O24 with 14 Å of vacuum and a dipole correction. It was cut from the crystal's r²SCAN+rVV10 structure (indexed on a cell of 5.248, 5.039 and 5.061 Å at 90.0°, 90.2° and 90.0°), with a face of 7.142 × 7.275 Å at 60.9°. Hf and Zr fill alternate planes, which cross the film. Energies are on a 1×2 k-mesh that is shifted off Γ. Levels are on a 2×2 one with Γ, which can miss a band's edge, and so are HSE06's energies, as differences from r²SCAN+rVV10's. One-shot HSE06 is HSE06's energy and levels on r²SCAN+rVV10's orbitals, without self-consistency. There is no vibrational energy, substrate or electrode. The learned potential PET-MAD, with an electrostatic term of ours, relaxed 524 arrangements of a face on 1 cut between the layers of cations, with the inside held, and then 19 whole films. It also relaxed 1 start made from the forms that like films take at another thickness or strain, in a smaller cell or in a like compound, or from its own with Hf and Zr exchanged. With steps from PET-MAD, r²SCAN+rVV10 relaxed 3 structures, and this is the lowest that keeps the phase. The others ended +0.08 and +0.20 eV from it. No larger cell was searched, and no other phase unless this film or a like one fell into it. Every atom was free, with no symmetry. The other functionals' values are single points on that structure and on its crystal's. By our own marks, a film keeps its phase if at most a twentieth of its middle layers' bonds break, as few are new, and as vectors they lie within 0.35 Å of the crystal's on average. A bond that moves by over 1.2 Å counts as broken.", "known_errors": ["r²SCAN+rVV10's bare surface energies, as means over Wulff shapes, against 17 measured on oxides, nearly all by calorimetry on powders: 28% off on average (our mark is 25%), and 7 are too large in size; the changes between them are 79% off (mark 50%), and 37 of 49 go the right way. This missed our marks. The measurements disagree too: monoclinic ZrO2 has 3.45 J/m² by its heat of solution (Radha et al., 2009), and 1.93 by that of adsorbing water (Drazin and Castro, 2015).", "r²SCAN+rVV10's shifts of the outer atoms, against 18 from diffraction on TiO2, Al2O3, MgO and ZnO: 64% off on average (our mark is 40%), and 12 are too large in size; 16 of 18 have the right sign. This missed our marks.", "The crystals' ionisation energies in HSE06, one-shot or self-consistent, against 9 from photoemission on oxides and GaN: 7% off on average (our mark is 10%), and 3 are too large in size; the changes between them are 71% off (mark 50%), and 24 of 27 go the right way. This missed our marks.", "A search with twice the effort, from another seed, found a lower form, by over 0.02 J/m², in 0 of 40 bare films that keep their phase. The largest gain was 0.00 J/m², or 0% of their mean surface energy.", "The records give the forms so found, but a film with no such start may have missed as much.", "In PBEsol, Quantum ESPRESSO's energies for each area differ from VASP's by 1.1% on average, in 82 of our bare films.", "On average over the 306 of our bare Hf0.5Zr0.5O2 films that had both, one-shot HSE06 differs from self-consistent HSE06 by 0.2% in the energy for each area, +0.05 eV (+0.6%) in the ionisation energy and +0.13 eV (+2.4%) in the gap."], "doubts": ["Some of these results are doubtful; see the notes after them."], "thickness_at_the_crystal's_density_nm": 0.88, "r²SCAN+rVV10_phase": "Of the 53 bonds that its middle has as cut, it has broken 0, and it has made 0 new. As vectors they lie 0.16 Å from the crystal's. The coordination there is 6.7. So it keeps its phase.", "energies": {"about": "The film's energy over that of its crystal, for the area of its two faces, so it's their mean.", "excess_energy_J_per_m2": {"r²SCAN+rVV10": 1.593, "r²SCAN": 1.354, "PBEsol": 1.284, "LDA": 1.517, "one-shot HSE06": 1.237, "HSE06": 1.234, "spread_as_percent_of_the_main_value": 23}, "the_compound's_usual_phase": "monoclinic (P2₁/c)", "the_film's_energy_over_that_phase's_crystal_meV_per_cation": {"r²SCAN+rVV10": 790.8, "r²SCAN": 693.7, "PBEsol": 661.3, "LDA": 759.4, "one-shot HSE06": 650.3, "HSE06": 649.1}, "its_own_crystal's_part_of_that_meV_per_cation": {"r²SCAN+rVV10": 38.7, "r²SCAN": 54.6, "PBEsol": 55.2, "LDA": 43.3, "one-shot HSE06": 66.1, "HSE06": 66.5}}, "r²SCAN+rVV10_stress": {"about": "The film's stress beyond its crystal's, as the mean of its two faces. It's positive where a face would shrink, and x is along the cell's first axis.", "excess_stress_N_per_m": {"xx": 3.23, "yy": 2.64, "xy": 0.45}}, "r²SCAN+rVV10_polarisation": {"the_crystal's_bound_charge_by_formal_charges": "0.87 e on each face of the cell (31 μC/cm²), positive on the bottom", "cations'_mean_shift_against_the_anions_along_x_y_and_the_normal_A": {"in_the_crystal": [0.204, -0.127, -0.16], "in_the_film's_middle": [0.206, -0.11, -0.053]}, "about_that_shift": "The film's is the crystal's, plus the mean change in each middle cation's offset from the centre of the 8 anions that are its nearest in the unstrained crystal. ", "that_shift_in_the_middle_along_the_crystal's_as_percent_of_it": 77}, "levels_eV": {"the_top's_vacuum_over_the_bottom's": {"r²SCAN+rVV10": 0.88, "r²SCAN": 0.88, "PBEsol": 0.8, "LDA": 0.8, "HSE06": 0.94}, "about_the_edges": "Against the vacuum beside each face. The film's own edges are its last filled and first empty levels, wherever in the film they lie. The crystal's edges are those of the bulk, placed by the mean potential at the middle layers' cations, so they leave out surface states and confinement.", "the_film's_own_edges": {"r²SCAN+rVV10": {"top": {"ionisation_energy": 7.22, "electron_affinity": 3.43}, "bottom": {"ionisation_energy": 6.34, "electron_affinity": 2.56}, "gap": 3.79}, "one-shot HSE06": {"top": {"ionisation_energy": 7.96, "electron_affinity": 2.96}, "bottom": {"ionisation_energy": 7.08, "electron_affinity": 2.09}, "gap": 5.0}, "HSE06": {"top": {"ionisation_energy": 7.92, "electron_affinity": 3.08}, "bottom": {"ionisation_energy": 6.97, "electron_affinity": 2.14}, "gap": 4.84}}, "the_crystal's_edges": {"r²SCAN+rVV10": {"top": {"ionisation_energy": 7.81, "electron_affinity": 3.26}, "bottom": {"ionisation_energy": 6.93, "electron_affinity": 2.38}, "gap": 4.55}, "one-shot HSE06": {"top": {"ionisation_energy": 8.56, "electron_affinity": 2.78}, "bottom": {"ionisation_energy": 7.68, "electron_affinity": 1.9}, "gap": 5.78}, "HSE06": {"top": {"ionisation_energy": 8.56, "electron_affinity": 2.87}, "bottom": {"ionisation_energy": 7.62, "electron_affinity": 1.93}, "gap": 5.69}}}, "r²SCAN+rVV10_structure": {"about": "Coordinations are Hoppe's effective ones, with their weighted bond lengths. An anion's charge is Bader's, with its hydrogens'. A face's anions are those down to 1.2 Å under its outer layer of cations.", "space_group_within_0.05_A": "P1", "its_cut_leaves_two_like_faces": false, "the_crystal": {"coordination": 6.8, "bond_A": 2.139, "bader_charge_e": 2.67, "anions": ["4 O on 3 cations at 2.11 Å, -1.33 e", "4 O on 4 cations at 2.18 Å, -1.35 e"]}, "layers_of_cations_from_the_top": {"coordination": [5.7, 6.7, 5.5], "bond_A": [2.115, 2.132, 2.104], "bader_charge_e": [2.64, 2.68, 2.64]}, "spacings_between_them_A": [2.951, 2.919], "their_changes_from_the_crystal's_percent": [0.1, -1.0], "each_face's_anions_and_any_foreign_ones_inside": {"top": ["2 O on 2 cations at 1.99 Å, -1.25 e", "4 O on 3 cations at 2.15 Å, -1.34 e", "2 O on 4 cations at 2.20 Å, -1.34 e"], "bottom": ["2 O on 2 cations at 2.03 Å, -1.30 e", "4 O on 3 cations at 2.14 Å, -1.34 e", "2 O on 4 cations at 2.18 Å, -1.35 e"]}, "cell_A": [[7.142, 0.0, 0.0], [3.541, 6.355, 0.0], [0.0, 0.0, 21.9]], "fractional_positions": {"O": "0.5801 0.6505 0.6812; 0.0658 0.3304 0.6715; 0.6278 0.2337 0.6641; 0.1202 0.7013 0.6627; 0.4570 0.0227 0.6302; 0.9918 0.0475 0.6043; 0.4377 0.5497 0.5855; 0.8445 0.6409 0.5840; 0.2506 0.3286 0.5482; 0.7233 0.0162 0.5364; 0.3103 0.9053 0.5307; 0.7912 0.3670 0.5260; 0.1196 0.7119 0.4892; 0.6552 0.7249 0.4666; 0.1107 0.2273 0.4550; 0.4939 0.3183 0.4484; 0.8913 0.0332 0.4175; 0.3921 0.6864 0.3971; 0.9716 0.5775 0.3967; 0.4517 0.0374 0.3945; 0.7648 0.4018 0.3446; 0.3093 0.3743 0.3254; 0.7675 0.9058 0.3235; 0.1420 0.9978 0.3188", "Hf": "0.3056 0.3641 0.6375; 0.3177 0.8275 0.6308; 0.9838 0.0497 0.5070; 0.9739 0.5294 0.4997; 0.6567 0.7205 0.3714; 0.6110 0.2160 0.3617", "Zr": "0.7862 0.4042 0.6334; 0.7930 0.9158 0.6290; 0.4644 0.5790 0.4931; 0.4526 0.0721 0.4919; 0.0911 0.7856 0.3653; 0.1253 0.2500 0.3602"}}, "notes_on_the_results": {"doubts": ["By formal charges, the crystal's polarisation and any moved ions leave over 11 μC/cm² on each face. So its energy and stress include those of the field and the changed polarisation throughout it, and aren't its faces' own."]}, "run_times": ["a crystal's r²SCAN+rVV10 relaxation in VASP, with steps from PET-MAD, 5 runs (12 to 24 atoms): 246 to 776 s each on 16 vCPUs (AMD EPYC, Intel Xeon).", "a search of the faces with the learned potential PET-MAD, 2 runs (36 atoms): 219 to 432 s each on 16 vCPUs (AMD EPYC).", "a film's r²SCAN+rVV10 relaxation in VASP, with steps from PET-MAD, 3 runs (36 atoms): 451 to 869 s each on 16 vCPUs (AMD EPYC).", "relaxations with the learned potential PET-MAD (36 atoms): 25 s on 8 vCPUs (Intel Xeon).", "a film's single points in VASP, in r²SCAN+rVV10, r²SCAN, PBEsol and the LDA, with Bader's charges by critic2 (36 atoms): 373 s on 16 vCPUs (Intel Xeon).", "a film's one-shot HSE06 single point in VASP, after one in r²SCAN+rVV10 (36 atoms): 565 s on 16 vCPUs (AMD EPYC).", "a film's HSE06 single point in VASP, after one in r²SCAN+rVV10 (36 atoms): 2,191 s on 32 vCPUs (AMD EPYC).", "a crystal's single points in VASP, in r²SCAN+rVV10, r²SCAN, PBEsol and the LDA, with Bader's charges by critic2 (12 atoms): 248 s on 8 vCPUs (AMD EPYC).", "a crystal's one-shot HSE06 single point in VASP, after one in r²SCAN+rVV10, 3 runs (12 atoms): 174 to 248 s each on 8 vCPUs (AMD EPYC).", "a crystal's HSE06 single point in VASP, after one in r²SCAN+rVV10, 3 runs (12 atoms): 929 to 1,592 s each on 32 vCPUs (AMD EPYC).", "a crystal's single points in VASP, in r²SCAN+rVV10, r²SCAN, PBEsol and the LDA, with Bader's charges by critic2, 2 runs (12 atoms): 169 to 322 s each on 16 vCPUs (AMD EPYC)."]}